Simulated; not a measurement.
{"formula": "K2UPuN4", "space_group": "P2/m", "property": "effective masses", "method": {"name": "r²SCAN without spin–orbit coupling or phonons, as the bare bands' conductivity masses, averaged over each edge's carriers at 300 K", "program": "The DFT code and BoltzTraP2 26.3.1"}, "notes": ["A carrier's mass is the harmonic mean over directions.", "The distance to the next band is the least at one k-point, among the states within 0.1 eV of the edge.", "A density-of-states mass is that of one band with both spins which would hold as many carriers.", "The moments are held in their order, which a real crystal may have lost at 300 K. Another order, even of nearly the same energy, can halve or double a heavy mass.", "In reality an actinide's 5f bands are much changed by spin–orbit coupling and by correlation, which are left out, so the figures for any edge that is made of them are only a rough guide.", "Coordinates of k are in the reciprocal axes of the conventional cell.", "The remaining notes are on the crystal's structure and ground state.", "A partly filled 5f shell has several states in r²SCAN, and a calculation can end in one that is up to 0.1 eV per atom above the lowest, with another gap and another ranking of the magnetic orders. In our tests against measurement, r²SCAN bound U₂N₃ too strongly, by 0.12 to 0.15 eV per atom, though it had UN's formation energy right.", "r²SCAN puts the filled 5f levels of plutonium too high and the empty ones too low, so the real gap may be much wider than r²SCAN's.", "With spin–orbit coupling a gap in r²SCAN is usually too narrow, so it needn't be nearer the real one than the gap without.", "r²SCAN can choose the wrong magnetic order, or give one to a crystal that really has none."], "caution": "Some of these results are doubtful; see the notes after them.", "values": {"electron_mass_mₑ": 8.3, "electron_masses_by_direction_mₑ": {"along a": 5.6, "along b": 6.6, "normal to the ab plane": 31}, "electron_density_of_states_mass_mₑ": 9.4, "effective_density_of_conduction_states_at_300_K_per_cm3": 7.3e+20, "conduction_bottom_at": "zone-boundary point k = (0.5, 0.5, 0)", "distance_to_the_next_conduction_band_of_its_spin_eV": 0.0, "distance_to_the_conduction_bottom_of_the_other_spin_eV": 0.11, "hole_mass_mₑ": 4.4, "hole_masses_by_direction_mₑ": {"at 7° from a": 3.2, "along b": 3.7, "at 7° from the normal to the ab plane": 11}, "hole_density_of_states_mass_mₑ": 3.8, "effective_density_of_valence_states_at_300_K_per_cm3": 1.9e+20, "valence_top_at": "Γ", "distance_to_the_next_valence_band_of_its_spin_eV": 0.04, "distance_to_the_valence_top_of_the_other_spin_eV": 0.7}, "structure": {"cell": {"a": 6.104, "b": 3.536, "c": 6.684, "beta": 108.08}, "sites": [["K", "1a", 0, 0, 0], ["K", "1e", 0.5, 0.5, 0], ["U", "1f", 0, 0.5, 0.5], ["Pu", "1g", 0.5, 0, 0.5], ["N", "2m", 0.204, 0, 0.6641], ["N", "2n", 0.2611, 0.5, 0.3409]], "relaxed_in": "r²SCAN", "starting_structure": "a calculated one from the Alexandria database"}, "ground_state": {"method": "r²SCAN", "program": "dft", "energy_above_hull_meV_per_atom": 0, "magnetic_order": "ferromagnetic", "kind_of_order_is_decided_in_this_method": false}, "notes_on_the_results": {"notes": ["HSE06 puts the valence top at zone-boundary point k = (0.5, 0.5, −0.5), so the holes' masses may differ from these.", "The gap of these bands, 0.84 eV, is well under HSE06's, 1.82, so their edges may be other states than the real ones, or have other shapes.", "The remaining notes are on the crystal's structure and ground state.", "The ground state's moments on plutonium are the spins alone, without the orbital moments that spin–orbit coupling brings. The real moments on plutonium, and their order, may be quite different, or they may vanish.", "The magnetic order is undecided, since the states that were compared may fill their orbitals differently."], "on_the_method": {"known_error": "We have no test on magnets or on bands as narrow as its electrons' and holes', whose masses depend strongly on the functional, and whose real carriers often hop as small polarons."}}, "run_times": {"this_property": ["r²SCAN single point with band energies, 5 runs (8 atoms, 616 k-points, spin-polarised): from 3.0 min (bands at 202 k-points) to 4.8 min (bands at 320 k-points) on 16 vCPUs (AMD EPYC), summing to 20 min.", "BoltzTraP2, band interpolation and Boltzmann transport (8 atoms, 8 bands, 568 irreducible k-points): 12 s on 4 vCPUs (AMD EPYC).", "Together these used 5.4 vCPU-hours."]}}